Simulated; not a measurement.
{"formula": "CrRh9Pt2", "space_group": "P4/mmm", "property": "electric field gradients and quadrupole couplings", "method": {"name": "r²SCAN", "program": "dft", "known_error": "In our tests on 74 crystals, none a known magnet or with a U, 83 quadrupole couplings lay typically 10% from the measured ones, but small ones can be far off, and in four salts with nearly degenerate d orbitals Fe's Mössbauer splittings were mostly 1.6 to 3 times too large."}, "notes": ["Spin–orbit coupling is left out, which can move the gradients at and beside Pt. In our tests it moved some heavy elements' by next to nothing, and Bi's in Bi₂Se₃ by over half.", "The gradients are those of the magnetic state, whose order, uneven filling of the orbitals or slight distortion can give a site a gradient or an asymmetry that the structure's symmetry forbids.", "The remaining notes are on the crystal's structure and ground state.", "r²SCAN puts the magnetic metals Cr, Fe and Co too low in energy beside many of their compounds, so one that has been made can seem unstable, most of all where that element is among its competing phases.", "r²SCAN can give a metal moments that are too large, or that the real one lacks, and can choose the wrong order."], "caution": "Some of these results are doubtful; see the notes after them.", "values": {"sites": null}, "structure": {"cell": {"a": 3.813, "c": 11.484}, "sites": [["Cr", "1a", 0, 0, 0], ["Rh", "1c", 0.5, 0.5, 0], ["Rh", "2e", 0, 0.5, 0.5], ["Rh", "2h", 0.5, 0.5, 0.3303], ["Rh", "4i", 0, 0.5, 0.1619], ["Pt", "2g", 0, 0, 0.3343]], "relaxed_in": "r²SCAN", "starting_structure": "a calculated one from the Alexandria database"}, "ground_state": {"method": "r²SCAN", "program": "dft", "energy_above_hull_meV_per_atom": 34, "magnetic_order": "ferromagnetic", "kind_of_order_is_decided_in_this_method": false}, "notes_on_the_results": {"notes": ["The gradients are for atoms at rest. Vzz is the tensor's principal value of largest size, in 10²¹ V/m², and η its asymmetry. A site's number counts its element's sites in the structure's order. None is given as a value, since a gradient at Pt didn't settle.", "The gradient at Pt didn't settle, since its Vzz of about +0.70 changes by 0.45 on a coarser mesh of k-points.", "Vzz at other sites: Cr −0.79, Rh1 −3.08, Rh2 −0.58 (with η = 1.00, so of unsure sign), Rh3 +0.26, Rh4 −0.66. Vzz at Rh3 is unsure, since it changes much with the k-points.", "At another element's site that isn't called unsure, a coarser mesh of k-points may change the gradient by up to a quarter, or by 0.04 × 10²¹ V/m² where it is small.", "The remaining notes are on the crystal's structure and ground state.", "The magnetic order is undecided, since the lowest states are too close to rank with confidence."]}, "run_times": {"this_property": ["r²SCAN single point with electric field gradients, 2 runs (12 atoms, spin-polarised, 800 eV cutoff): 77 s (486 k-points) and 2.0 min (1,152 k-points) on 16 vCPUs (AMD EPYC)."]}}